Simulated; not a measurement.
{"formula": "MgHgSe2", "space_group": "P3m1", "property": "surface energy and band edges", "of": {"face": "(0 1 -1 1)", "terminations": ["half a plane of Hg, with Mg at 0.51 Å beneath it as cut", "half a plane of Hg, with Se at 1.54 Å beneath it as cut"]}, "method": {"name": "r²SCAN+rVV10 on a slab", "program": "dft"}, "notes": ["The cut leaves half of one plane on each side, and a face that ends in a whole plane can have very different values.", "The cut breaks 5.9 Hg–Se (2.65 to 2.66 Å) and 3.0 Mg–Se (2.58 Å) bonds per nm², for the two new faces together.", "The slab's two sides differ, so its energy and stress are their means, and any pair of numbers is in the order of the terminations.", "The slab is bare and stoichiometric. A learned potential (PET-OMat) chose its cut.", "The values leave out spin–orbit coupling.", "The remaining notes are on the crystal's structure and ground state.", "Without spin–orbit coupling, a narrow gap in r²SCAN+rVV10 of a compound of Sb, Te, Hg or Tl can be too wide as well as too narrow."], "caution": "Some of these results are doubtful; see the notes after them.", "values": {"mean_surface_energy_J_per_m2": null, "ionisation_energy_eV": null, "electron_affinity_eV": null}, "structure": {"cell": {"a": 4.279, "c": 6.94}, "sites": [["Mg", "1a", 0, 0, 0], ["Hg", "1b", "1/3", "2/3", 0.4892], ["Se", "1a", 0, 0, 0.6283], ["Se", "1b", "1/3", "2/3", 0.106]], "relaxed_in": "r²SCAN+rVV10", "starting_structure": "a calculated one from the Open Quantum Materials Database", "slab": {"atoms": 56, "thickness_A": 22.9, "surface_cell": {"a": 8.15, "b": 8.56, "gamma": 74.8}}}, "ground_state": {"method": "r²SCAN+rVV10", "program": "dft", "energy_above_hull_meV_per_atom": 38, "magnetic_order": "none"}, "notes_on_the_results": {"notes": ["As cut, the slab has an electric field inside, from a polar cut or from charge that passes between its sides, and it wasn't relaxed. Another termination of this face needn't have one. Such a field tilts a slab's levels, and makes its energy depend on its thickness. So its figures are unreliable, and none is given as a value."], "on_the_method": {"known_error": "None applies, since it gives no value."}}, "run_times": {"this_property": ["The learned potential PET-OMat, first guess at the structure, which DFT may not use (4 atoms): 9 s on 4 vCPUs (Intel Xeon).", "The learned potential PET-OMat, screening and relaxations of candidate slabs, 4 runs (at most 128 atoms): from 38 s (1 face) to 1.9 min (12 faces) on 16 vCPUs, summing to 4.5 min.", "r²SCAN+rVV10 single point, 16 runs: from 16 s (16 atoms, 35 k-points, cell with vacuum) to 5.8 min (56 atoms, 49 k-points, cell with vacuum) on 16 vCPUs (AMD EPYC), summing to 26 min.", "r²SCAN+rVV10 single point, 7 runs: from 13 s (4 atoms, 320 k-points) to 1.7 min (4 atoms, 1,820 k-points) on 4 vCPUs (AMD EPYC), summing to 4.2 min.", "r²SCAN+rVV10 relaxation in a fixed cell, 4 runs (cell with vacuum): from 24 s (16 atoms, 24 k-points, 6 steps) to 58 s (40 atoms, 12 k-points, 5 steps) on 16 vCPUs (AMD EPYC), summing to 2.7 min.", "r²SCAN+rVV10 single point with band energies, 2 runs (cell with vacuum): 44 s (24 atoms, 35 k-points, bands at 26 k-points) and 81 s (40 atoms, 20 k-points, bands at 20 k-points) on 16 vCPUs (AMD EPYC).", "r²SCAN+rVV10 single point with band energies, 2 runs (4 atoms, bands at 1 k-point): 9 s (196 k-points) and 9 s (240 k-points) on 4 vCPUs (AMD EPYC).", "HSE06 single point (4 atoms, 196 k-points): 11 s on 16 vCPUs (AMD EPYC).", "HSE06 single point, 2 runs (cell with vacuum): 48 s (16 atoms, 12 k-points) and 2.1 min (28 atoms, 9 k-points) on 16 vCPUs (AMD EPYC).", "Together these used 11 vCPU-hours.", "These runs were for 6 cuts of its faces together."]}}